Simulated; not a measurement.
{"formula": "ZnSnAs2", "space_group": "I-42d", "property": "sound speeds, the Debye temperature, and rough estimates of the thermal conductivity", "method": {"name": "Christoffel's equation for sound, starting from the crystal as relaxed in BEEF-vdW", "program": "VASP 6.6.1", "run_in": "BEEF-vdW", "by_quantity": ["Debye temperature, longitudinal speed of sound, transverse speed of sound: BEEF-vdW, from the elastic constants"], "in_general": "The elastic constants, from strained cells in the ground state's own method, give the speeds and the Debye temperature. Cahill's model gives the conductivity of a glass, and Slack's formula a rough one for the crystal, with no scattering calculated and the anharmonicity guessed from Poisson's ratio. In our test on 51 measured crystals, with r²SCAN's elastic constants, Slack's was typically off by a factor of 2.6, either way. The ground state's own program gives the stresses. Our own scripts fit the elastic constants to them, and apply the published formulas."}, "values": {"longitudinal_sound_speed_of_a_polycrystal_in_km/s": 4.15, "shear_sound_speed_of_a_polycrystal_in_km/s": 2.39, "Debye_mean_of_the_sound_speeds_in_km/s": 2.63, "highest_sound_speed_in_any_direction_in_km/s": 4.42, "lowest_sound_speed_in_any_direction_in_km/s": 1.94, "acoustic_impedance_of_a_polycrystal_in_MRayl": 21.4, "Debye_temperature_from_the_elastic_constants_in_K": 262, "least_lattice_thermal_conductivity_at_300_K_by_Cahill's_model_in_W/(m_K)": 0.53, "lattice_thermal_conductivity_at_300_K_by_Slack's_formula_in_W/(m_K)": null}, "structure": {"cell": {"a": 5.984, "c": 12.008}, "sites": [["Zn", "4a", 0, 0, 0], ["Sn", "4b", 0, 0, 0.5], ["As", "8d", 0.2275, 0.25, 0.125]], "relaxed_in": "BEEF-vdW", "starting_structure": "a measured one from the Crystallography Open Database"}, "notes_on_the_results": {"notes": ["Sound, from the elastic constants by VASP's BEEF-vdW: in a polycrystal 4.15 km/s lengthwise and 2.39 in shear, from a bulk modulus of 49.5 GPa, a shear modulus of 29.5 GPa and a density of 5.16 g/cm³. Its acoustic impedance is 21.4 MRayl.", "The three waves' speeds in km/s are 3.82, 2.73 and 2.73 along a; 3.87, 2.73 and 2.73 along c. Over all directions they range from 1.94 to 4.42.", "Debye temperature: 262 K, from a mean speed of 2.63 km/s, which is over the single crystal's directions and weights the slowest waves most.", "Cahill's model gives 0.53 W/(m K) at 300 K for the conductivity that its lattice would have as a glass, which is roughly the least that it could have.", "In BEEF-vdW it is a metal, whose electrons carry and scatter heat, so Slack's estimate is left out."]}, "run_times": {"this_calculation": ["The learned potential PET-OMat, finite-difference Hessian to precondition DFT's relaxation, 4 runs (8 atoms): 7 to 8 s each on 4 vCPUs (Intel Xeon), summing to 31 s.", "VASP, BEEF-vdW relaxation in a fixed cell for the elastic constants, 4 runs (8 atoms, 12×12×12 k-mesh, 3 steps): 15 to 50 min each on 16 vCPUs, summing to 1.9 h.", "Together these used 30 vCPU-hours."]}}